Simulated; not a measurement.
{"formula": "CaMgSi2O6", "space_group": "C2/c", "property": "relaxed structure and ground state", "method": {"name": "r²SCANh", "program": "dft", "in_general": "The crystal is relaxed with density functional theory in a plane-wave PAW code, using r²SCANh, a hybrid of r²SCAN with a tenth of exact exchange, with spin. DFT starts from a learned potential's guess (PET-MAD or PET-OMat) where that lies near the starting structure, and from the starting structure too where the guess goes far. A few collinear magnetic orders are tried wherever a moment survives, and the relaxation keeps the starting symmetry unless such an order lowers it. All this is at 0 K, for perfectly ordered crystals, without zero-point energy, spin–orbit coupling, a Hubbard U or long-range dispersion forces. Here r²SCAN relaxes each crystal first and searches its magnetic orders. r²SCANh then relaxes it again on a coarser k-mesh, and its energy is corrected to the usual mesh by the change that r²SCAN shows between the two. That leaves an error of about 2 meV per atom in an insulator, and up to 20 in a metal. Where both functionals give a crystal no moments and a gap of over 0.15 eV, and r²SCAN shows that the coarser mesh displaces its structure, that is corrected in the same way."}, "values": {"volume_Å3_per_atom": 10.92, "density_g_per_cm3": 3.29, "formation_energy_eV_per_atom": -3.218, "band_gap_eV": 6.91, "least_direct_gap_eV": 6.91, "magnetic_order": "none"}, "structure": {"cell": {"a": 9.739, "b": 8.887, "c": 5.247, "beta": 105.95}, "sites": [["Ca", "4e", 0, 0.1993, 0.25], ["Mg", "4e", 0, 0.5914, 0.25], ["Si", "8f", 0.2137, 0.0934, 0.7695], ["O", "8f", 0.1157, 0.4123, 0.1424], ["O", "8f", 0.1384, 0.2504, 0.6802], ["O", "8f", 0.1495, 0.0174, 0.0032]], "relaxed_in": "r²SCANh", "starting_structure": "a measured one from the Crystallography Open Database", "before_relaxation": {"space_group": "C2/c", "cell": {"a": 9.74, "b": 8.917, "c": 5.25, "beta": 105.87}, "sites": [["Ca", "4e", 0, 0.1985, 0.25], ["Mg", "4e", 0, 0.5919, 0.25], ["Si", "8f", 0.2138, 0.0932, 0.7706], ["O", "8f", 0.1155, 0.4131, 0.1419], ["O", "8f", 0.1391, 0.2502, 0.6822], ["O", "8f", 0.1493, 0.0174, 0.0046]]}}, "measured": ["Measured at an unlisted temperature: a = 9.740 Å, b = 8.917 Å, c = 5.250 Å and β = 105.87° (Thompson and Downs, American Mineralogist, 2007; COD 1000007). The relaxed volume is 0.4% smaller. In the measured cell, the relaxed fractional coordinates put every atom within 0.02 Å of its measured place."], "notes_on_the_results": {"notes": ["Relaxed CaMgSi₂O₆: space group C2/c, 20 atoms in the primitive cell, 10.92 Å³ per atom, 3.29 g/cm³", "Neighbours: Ca has 8 O at 2.33 to 2.73 Å. Mg has 6 O (2 at 2.05, 2 at 2.06 and 2 at 2.11 Å) [MgO₆ octahedron, angles 82 to 94°]. Si has 4 O at 1.59 to 1.68 Å [SiO₄ tetrahedron, angles 104 to 118°]. O1 has 1 Si at 1.60 Å, 2 Mg at 2.06 and 2.11 Å and 1 Ca at 2.35 Å. O2 has 1 Si at 1.59 Å, 1 Mg at 2.05 Å and 1 Ca at 2.33 Å. O3 has 2 Si at 1.67 and 1.68 Å (136° apart) and 2 Ca at 2.56 and 2.73 Å. The shortest Mg–Mg distance is 3.09 Å, Ca–Si 3.09 Å, Si–Si 3.11 Å, Mg–Si 3.20 Å and Ca–Mg 3.22 Å.", "Formation energy: −3.218 eV per atom, from fcc Ca (space group Fm-3m), hcp Mg (space group P6_3/mmc), Si (space group Fd-3m) and O₂ molecules.", "Magnetism: no moments.", "r²SCAN had relaxed the crystal to 10.99 Å³ per atom.", "Band gap (r²SCANh): 6.91 eV, direct, at Γ. On this structure r²SCAN's gap is 6.01 eV, and direct."]}, "run_times": {"this_calculation": ["r²SCAN single point, 2 runs (20 atoms): 3 s (12 k-points) and 43 s (45 k-points, spin-polarised) on 4 vCPUs.", "r²SCAN single point, 2 runs (20 atoms, 168 k-points): 4 to 5 s each on 16 vCPUs (AMD EPYC).", "r²SCAN relaxation (20 atoms, 45 k-points, 7 steps): 24 s on 16 vCPUs (Intel Xeon).", "r²SCANh relaxation (20 atoms, 12 k-points, 4 steps): 34 s on 16 vCPUs (AMD EPYC).", "r²SCAN single point with band energies (20 atoms, 45 k-points, bands at 105 k-points): 7 s on 16 vCPUs (AMD EPYC).", "r²SCAN single point with band energies (20 atoms, 45 k-points, bands at 6 k-points): 5 s on 4 vCPUs (AMD EPYC).", "r²SCANh single point (20 atoms, 30 k-points): 21 s on 16 vCPUs (AMD EPYC).", "Together these used 29 vCPU-minutes."]}}